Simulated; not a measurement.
{"formula": "Ag2(NH3)(N5)2", "space_group": "P2_1/c", "property": "band gap under pressure", "method": {"name": "r²SCAN, from cells of slightly less and more volume with the shape and atoms relaxed, at 0 K", "program": "dft", "known_error": "In our tests of r²SCAN on nine mostly stiff crystals without moments, the gap's dE/d ln V was on average 1.0 eV from the measured one and its dE/dP 7 meV per GPa, though a soft crystal's error per GPa can be many times that."}, "notes": ["The remaining notes are on the crystal's structure and ground state.", "The gap in r²SCAN is typically 20 to 30% too narrow, by our tests."], "structure": {"cell": {"a": 9.047, "b": 9.049, "c": 9.928, "beta": 108.55}, "sites": [["Ag", "2a", 0, 0, 0], ["Ag", "2d", 0.5, 0, 0.5], ["Ag", "4e", 0.2405, 0.1752, 0.7447], ["N", "4e", 0.003, 0.6002, 0.1849], ["N", "4e", 0.0128, 0.0408, 0.6546], ["N", "4e", 0.1287, 0.5927, 0.9069], ["N", "4e", 0.1453, 0.1358, 0.3585], ["N", "4e", 0.1881, 0.6382, 0.6078], ["N", "4e", 0.2263, 0.0164, 0.4153], ["N", "4e", 0.3934, 0.6403, 0.4084], ["N", "4e", 0.3996, 0.5378, 0.3162], ["N", "4e", 0.4203, 0.1927, 0.1715], ["N", "4e", 0.4856, 0.0699, 0.2337], ["N", "4e", 0.495, 0.236, 0.0836], ["H", "4e", 0.1512, 0.7257, 0.6533], ["H", "4e", 0.2354, 0.6775, 0.5345], ["H", "4e", 0.2739, 0.5849, 0.6837]], "relaxed_in": "r²SCAN", "starting_structure": "a measured one from the Crystallography Open Database"}, "values": {"gap_slope_with_pressure_meV_per_GPa": -106, "gap_slope_with_log_volume_eV": 2.07, "least_direct_gap_slope_with_log_volume_eV": 1.84, "hydrostatic_bulk_modulus_GPa": 19.5}, "ground_state": {"method": "r²SCAN", "program": "dft", "energy_above_hull_meV_per_atom": 390, "band_gap_eV": 3.41, "magnetic_order": "none"}, "notes_on_the_results": {"notes": ["With 2% less and more volume (steps of 0.02 in ln V), and the shape and atoms relaxed, the pressure changes by +0.42 and −0.36 GPa, which is a bulk modulus of 19.5 GPa. Each 1% of volume changes a by −0.08%, b by 0.21% and c by 0.74%, and the angles too.", "The r²SCAN gap changes by −41 meV when squeezed and by +42 meV when stretched, so dE/d ln V is 2.07 eV and dE/dP is −105.7 meV per GPa.", "The least direct gap changes by −34 meV when squeezed and by +40 meV when stretched, so its dE/d ln V is 1.84 eV and its dE/dP is −94.1 meV per GPa."]}, "run_times": {"this_property": ["r²SCAN relaxation in a fixed cell, 9 runs (64 atoms, 48 k-points): from 40 s (1 step) to 3.5 min (9 steps) on 16 vCPUs (Intel Xeon), summing to 20 min.", "r²SCAN single point with band energies, 3 runs (64 atoms, bands at 24 k-points): from 23 s (18 k-points) to 42 s (16 k-points) on 16 vCPUs (Intel Xeon), summing to 89 s.", "Together these used 5.6 vCPU-hours."]}}